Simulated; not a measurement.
{"formula": "CeCd2MnO6", "space_group": "P2_1/c", "property": "relaxed structure and formation energy", "method": {"name": "r²SCAN+U (U = 1 eV on Ce and 1.7 eV on Mn)", "program": "dft", "known_error": "On oxides and halides of Ce and uranium in our tests, it missed measured formation enthalpies by 0.04 eV per atom on average."}, "notes": ["A learned potential took the relaxation's first steps, and DFT finished it. No distortion of lower symmetry was looked for, except any that an order of spins or orbitals brings, so the crystal may be unstable against one.", "The hull is built from a list of measured and predicted phases of these elements, in the same method. Most of those were relaxed by a learned potential and then loosely by DFT, which in a few left the potential's cell as it was.", "The energies of the metals with a U, and of O₂, F₂ and Cl₂, each have a shift that is fitted to measured formation enthalpies.", "A label such as O1 counts that element's sites, in the structure's order.", "The formation energy is relative to Ce's fitted energy, hcp Cd, Mn's fitted energy and O₂'s fitted energy.", "Our list of phases has no other structure of this formula, so none was compared.", "In our tests on oxides, the gap in r²SCAN with a U missed measured ones by 0.5 eV on average, and was about as often too wide as too narrow.", "r²SCAN+U can choose the wrong magnetic order, or give one to a crystal that really has none."], "structure": {"cell": {"a": 5.466, "b": 5.627, "c": 9.611, "beta": 124.18}, "sites": [["Ce", "2a", 0, 0, 0], ["Cd", "4e", 0.2581, 0.0446, 0.7472], ["Mn", "2d", 0.5, 0, 0.5], ["O", "4e", 0.1625, 0.059, 0.2739], ["O", "4e", 0.2659, 0.6777, 0.052], ["O", "4e", 0.3984, 0.2172, 0.0682]], "relaxed_in": "r²SCAN+U (U = 1 eV on Ce and 1.7 eV on Mn)", "before_relaxation": {"source": "a calculated one from the Alexandria database", "space_group": "P2_1/c", "cell": {"a": 5.542, "b": 5.691, "c": 9.753, "beta": 124.28}, "sites": [["Ce", "2a", 0, 0, 0], ["Cd", "4e", 0.2573, 0.0428, 0.7474], ["Mn", "2d", 0.5, 0, 0.5], ["O", "4e", 0.1623, 0.0575, 0.2719], ["O", "4e", 0.2648, 0.6796, 0.0519], ["O", "4e", 0.3939, 0.2154, 0.0662]]}}, "values": {"formation_energy_eV_per_atom": -2.141, "energy_above_hull_meV_per_atom": 108, "band_gap_eV": 2.13, "gap_is_direct": true, "least_direct_gap_eV": 2.13, "density_g_per_cm3": 7.01, "volume_Å3_per_atom": 12.23, "magnetic_order": "antiferromagnetic", "kind_of_order_is_decided_in_this_method": true, "net_moment_μB_per_formula_unit": 0.0, "dimensions_of_bonding": 3, "is_polar": false, "nearest_neighbours_Å": {"Mn–O": 1.9, "Ce–O": 2.2, "Cd–O": 2.26}, "neighbours": {"Ce": "6 O (2 at 2.20, 2 at 2.25 and 2 at 2.28 Å) [CeO₆ octahedron, angles 84 to 96°]", "Cd": "8 O at 2.26 to 2.90 Å [1 more O at 3.34 Å]", "Mn": "6 O (2 at 1.90, 2 at 1.92 and 2 at 1.93 Å) [MnO₆ octahedron]", "O1": "1 Mn at 1.93 Å, 2 Cd at 2.27 and 2.34 Å and 1 Ce at 2.28 Å", "O2": "1 Mn at 1.90 Å, 1 Ce at 2.20 Å and 3 Cd (1 at 2.28, 1 at 2.70 and 1 at 2.79 Å)", "O3": "1 Mn at 1.92 Å, 1 Ce at 2.25 Å and 3 Cd (1 at 2.26, 1 at 2.61 and 1 at 2.90 Å)"}, "shortest_distances_of_other_pairs_Å": {"Ce–Cd": 3.23, "Cd–Mn": 3.26, "Cd–Cd": 3.84, "Ce–Mn": 3.92}, "lowest_mixture_of_other_formulas": [{"formula": "Cd2Mn3O8", "space_group": "C2/m", "share_of_atoms": 0.433, "formation_energy_eV_per_atom": -1.761, "structure_is_from": "the Materials Project"}, {"formula": "CeO2", "space_group": "Fm-3m", "share_of_atoms": 0.3, "formation_energy_eV_per_atom": -3.768, "structure_is_from": "the Materials Project"}, {"formula": "CdO", "space_group": "Fm-3m", "share_of_atoms": 0.267, "formation_energy_eV_per_atom": -1.331, "structure_is_from": "the Materials Project"}], "energy_above_that_mixture_meV_per_atom": 108}, "notes_on_the_results": {"notes": ["Through its 6 O, Ce shares faces with 2 Cd, edges with 4 Cd, and corners with 2 Cd and 6 Mn. Through its 8 O, Cd shares faces with 1 Ce and 1 Mn, edges with 2 Ce, 4 Cd and 2 Mn, and corners with 1 Ce, 6 Cd and 1 Mn. Through its 6 O, Mn shares faces with 2 Cd, edges with 4 Cd, and corners with 6 Ce and 2 Cd.", "Occupations of the f and d shells' natural orbitals, out of 1 for each spin, with U = 1 eV on Ce and 1.7 eV on Mn: Ce, 0.12, 0.11, 0.10, 0.05, 0.04, 0.03, 0.00 in both spins; Mn, majority 0.99 × 3, 0.49 × 2 and minority 0.32 × 2, 0.12 × 2, 0.11.", "The band gap is direct, at the zone-boundary point k = (0.5, 0, 0). Here k is in the reciprocal axes of the conventional cell."]}, "run_times": {"relaxation_and_ground_state": ["The learned potential PET-OMat, first guess at the structure, which DFT may not use (20 atoms): 7 s on 4 vCPUs (AMD EPYC).", "r²SCAN+U single point, 6 runs (20 atoms): from 41 s (48 k-points, spin-polarised, light settings) to 93 s (36 k-points, light settings) on 4 vCPUs (Intel Xeon), summing to 6.6 min.", "r²SCAN+U single point, 10 runs: from 11 s (20 atoms, 36 k-points, spin-polarised, light settings) to 35 s (40 atoms, 18 k-points, spin-polarised, light settings) on 16 vCPUs, summing to 4.4 min.", "r²SCAN+U relaxation (20 atoms, 36 k-points, spin-polarised, 8 steps): 63 s on 16 vCPUs (Intel Xeon).", "r²SCAN+U single point with band energies, 2 runs (20 atoms, 150 k-points, spin-polarised): 43 s (bands at 68 k-points) and 47 s (bands at 144 k-points) on 16 vCPUs (AMD EPYC).", "Together these used 2.3 vCPU-hours."]}}